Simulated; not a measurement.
{"material": "Hf0.5Zr0.5O2 with La on 6.25% of the cation sites, Gd on 6.25% of the cation sites and compensating vacancies on 3.12% of the O sites, stress-free", "wanted": "its permittivity, stiffness and piezoelectric constants", "series": ["Hf0.5Zr0.5O2 with 2 La on cation sites, 2 X on cation sites and 2 anion vacancies, in a cell of 32 formula units, stress-free: the element X changes", "Hf0.5Zr0.5O2 with n La on cation sites, n Gd on cation sites and n anion vacancies, in a cell of 32 formula units, stress-free: the number n changes", "Fluorite oxides with 2 La on cation sites, 2 Gd on cation sites and 2 anion vacancies, in a cell of 32 formula units, stress-free: the host changes", "Hf0.5Zr0.5O2 with 2 X on cation sites, 2 Gd on cation sites and 2 anion vacancies, in a cell of 32 formula units, stress-free: the element X changes"], "method": "Plane-wave PAW DFT in our DFT code, at 0 K, in a neutral periodic cell of 32 formula units, Hf14Zr14La2Gd2O62, with a smooth cutoff centred at 570 eV (510 in HSE06). Structures were searched with the learned potential PET-MAD, and relaxed on the forces of r²SCAN+rVV10. The cations are in one fixed quasi-random arrangement. Vacancies and guest anions are on the lowest sites that a search of each stress-free phase found. The search for the tetragonal phase leans against forms in which Hf and Zr lose their eighth bond, so such a form can lie lower. The cell's edges are relaxed and its angles held, but for the monoclinic one. The 4f shell of Gd is held in the core. Values in r²SCAN, PBEsol, LDA and HSE06 are each relaxed again in that functional, on its own lattice. Gaps are between the last filled and the first empty level on four k-points that include Γ, after a search for lower electronic states. Optical permittivities and Born charges are by perturbation theory, on k-points that our DFT code refines. The ions' harmonic response, the stiffness and the Berry phases are by finite differences on the k-point (¼, ¼, ¼), and in HSE06 on those four points.", "definitions": "Permittivities are relative and at fixed strain, stiffnesses are at fixed field, and piezoelectric constants are the proper ones. All are those of one domain, with no part from moving walls, hopping defects or a change of phase. Axes 1, 2 and 3 are x, y and z, which lie along or near each cell's a, b and c. In the polar phase a is the long axis, and c points along the polarisation as counted from the fluorite structure. The tetragonal phase has a cell like the fluorite's, and its fourfold axis is that of its largest shift, which is usually a. d33f is along c, with the plane across it clamped. A mean is a third of the trace. The effective polar frequency is that at which one vibration with all the Born charges' strength would give the ions' part of the permittivity. The shifts are means along axis 3, for a field or a strain along it, and linearity is tested only there. Coordinations are Hoppe's effective ones.", "known_errors": ["Mean errors of r²SCAN+rVV10 against measurements at room temperature, with marks that were set beforehand: monoclinic and polar fluorites' static permittivity, 17% on 4 values (mark 25%); bulk yttria-stabilised zirconia's static permittivity, 21% on 4 values (mark 20%) and 44% on 1 change with doping, which misses; doped tetragonal and cubic films' static permittivity, 41% on 6 values (mark 25%), which misses; yttria-stabilised zirconia's optical permittivity, 9% on 1 value (mark 10%).", "For HfO2 and its alloys alone, the sizes were off by these amounts: static permittivity −31 to +145% (8 values).", "For ZrO2 and its alloys alone, the sizes were off by these amounts: static permittivity −11 to +27% (6 values); optical permittivity +9% (1 value).", "Laboratories differ by up to about half on these permittivities. Stiffnesses, piezoelectric constants, strained films and uncompensated vacancies weren't checked against measurements.", "Against denser k-meshes, in one or two doped cells, the semilocal permittivities, stiffnesses and e33 moved by 0.2% at most, and the shears' e by under 2%, but the one k-point splits tetragonal HfO2's two equal principal values by up to 6%.", "In 16 polar cells VASP, along our DFT code's patterns of shifts, differed on average by 2.9% in the ions' part of ε33, 3.7% in e33 and 0.6% in C33.", "In 3 doped hafnias, the standard deviation between two or three quasi-random arrangements was 0 to 2% in the monoclinic phase's mean static permittivity, 1 to 5% in the polar one's, 18 to 39% in the tetragonal one's and 7 to 43% in e33.", "In 5 doped zirconias, the standard deviation between two or three quasi-random arrangements was 0 to 1% in the monoclinic phase's mean static permittivity, 1 to 10% in the polar one's, 2 to 7% in the tetragonal one's and 3 to 32% in e33."], "doubts": ["Some of these results are doubtful; see the notes after them."], "phases": {"polar orthorhombic (Pca2₁)": {"mean_static_permittivity": {"r²SCAN+rVV10": 24.2, "r²SCAN": 25.1, "PBEsol": 25.8, "LDA": 24.6, "HSE06": 24.4}, "static_permittivity_11_22_33": {"r²SCAN+rVV10": [21.3, 24.8, 26.6], "r²SCAN": [21.8, 25.8, 27.6], "PBEsol": [22.6, 26.8, 27.9], "LDA": [21.6, 25.4, 26.8], "HSE06": [21.0, 24.9, 27.3]}, "mean_optical_permittivity": {"r²SCAN+rVV10": 4.77, "r²SCAN": 4.75, "PBEsol": 5.19, "LDA": 5.19, "HSE06": 4.44}, "e33_C_per_m2": {"r²SCAN+rVV10": -1.02, "r²SCAN": -0.83, "PBEsol": -0.9, "LDA": -1.14, "HSE06": -0.75}, "e31_C_per_m2": {"r²SCAN+rVV10": -0.57, "r²SCAN": -0.74, "PBEsol": -0.48, "LDA": -0.21, "HSE06": -0.79}, "e32_C_per_m2": {"r²SCAN+rVV10": -1.08, "r²SCAN": -1.05, "PBEsol": -0.97, "LDA": -0.98, "HSE06": -0.98}, "e15_C_per_m2": {"r²SCAN+rVV10": 0.14, "r²SCAN": 0.08, "PBEsol": 0.14, "LDA": 0.22, "HSE06": 0.05}, "e24_C_per_m2": {"r²SCAN+rVV10": 0.69, "r²SCAN": 0.67, "PBEsol": 0.73, "LDA": 0.81, "HSE06": 0.6}, "d33_pm_per_V": {"r²SCAN+rVV10": -1.9, "r²SCAN": -1.2, "PBEsol": -1.7, "LDA": -2.8, "HSE06": -0.9}, "d31_pm_per_V": {"r²SCAN+rVV10": 0.0, "r²SCAN": -0.9, "PBEsol": 0.1, "LDA": 1.5, "HSE06": -1.4}, "d32_pm_per_V": {"r²SCAN+rVV10": -2.3, "r²SCAN": -2.2, "PBEsol": -2.2, "LDA": -2.3, "HSE06": -1.9}, "d15_pm_per_V": {"r²SCAN+rVV10": 2.3, "r²SCAN": 1.7, "PBEsol": 2.6, "LDA": 3.4, "HSE06": 1.2}, "d24_pm_per_V": {"r²SCAN+rVV10": 9.2, "r²SCAN": 9.0, "PBEsol": 10.5, "LDA": 11.5, "HSE06": 7.9}, "d33f_pm_per_V": {"r²SCAN+rVV10": -2.73, "r²SCAN": -2.18, "PBEsol": -2.49, "LDA": -3.06, "HSE06": -1.91}, "C11_C22_C33_GPa": {"r²SCAN+rVV10": [326, 362, 365], "r²SCAN": [306, 358, 364], "PBEsol": [314, 351, 355], "LDA": [348, 373, 374], "HSE06": [297, 367, 372]}, "C23_C13_C12_GPa": {"r²SCAN+rVV10": [132, 118, 140], "r²SCAN": [129, 108, 129], "PBEsol": [130, 116, 135], "LDA": [141, 135, 153], "HSE06": [129, 100, 124]}, "C44_C55_C66_GPa": {"r²SCAN+rVV10": [76, 66, 97], "r²SCAN": [74, 59, 94], "PBEsol": [70, 61, 91], "LDA": [73, 70, 97], "HSE06": [76, 57, 94]}, "Hill_bulk_and_shear_moduli_GPa": {"r²SCAN+rVV10": [202, 89], "r²SCAN": [194, 86], "PBEsol": [197, 85], "LDA": [217, 90], "HSE06": [190, 87]}, "gap_eV": {"r²SCAN+rVV10": 4.19, "r²SCAN": 4.23, "PBEsol": 3.76, "LDA": 3.73, "HSE06": 5.36}, "lattice_constants_A": {"r²SCAN+rVV10": [5.28, 5.1, 5.154], "r²SCAN": [5.298, 5.112, 5.168], "PBEsol": [5.268, 5.093, 5.145], "LDA": [5.219, 5.056, 5.105], "HSE06": [5.291, 5.106, 5.161]}, "what_explains_them_in_r²SCAN+rVV10": {"volume_per_cation_site_A3": 34.7, "density_g_per_cm3": 8.017, "by_element": {"La": {"coordination": 7.0, "bond_A": 2.414, "bader_charge_e": 2.15, "mean_born_charge_e": 4.27, "shift_against_O_pm_per_MV_per_cm": 1.11, "shift_against_O_pm_per_percent_of_strain": -1.66}, "Hf": {"coordination": 6.5, "bond_A": 2.124, "bader_charge_e": 2.72, "mean_born_charge_e": 5.18, "shift_against_O_pm_per_MV_per_cm": 0.98, "shift_against_O_pm_per_percent_of_strain": -0.81}, "Zr": {"coordination": 6.5, "bond_A": 2.145, "bader_charge_e": 2.68, "mean_born_charge_e": 5.28, "shift_against_O_pm_per_MV_per_cm": 0.94, "shift_against_O_pm_per_percent_of_strain": -0.7}, "Gd": {"coordination": 6.7, "bond_A": 2.318, "bader_charge_e": 2.2, "mean_born_charge_e": 3.99, "shift_against_O_pm_per_MV_per_cm": 1.04, "shift_against_O_pm_per_percent_of_strain": -1.44}, "O": {"coordination": 3.3, "bond_A": 2.148, "bader_charge_e": -1.36, "mean_born_charge_e": -2.63}}, "largest_shear_stress_that_the_held_shape_leaves_GPa": 1.2, "anions'_mean_polar_shift_A": 0.237, "vacancies'_and_guest_anions'_sites": [{"what": "anion vacancy", "bonded_sites": ["Gd", "Hf", "Zr"], "nearest_dopant_A": 2.0, "nearest_vacancy_A": 5.8}, {"what": "anion vacancy", "bonded_sites": ["Hf", "Hf", "Zr"], "nearest_dopant_A": 3.5, "nearest_vacancy_A": 5.8}], "effective_polar_frequency_per_cm": 285, "ions'_part_of_the_permittivity_33": {"linear": 21.8, "between fields of ±1 MV/cm": 21.9}, "with_the_ions_clamped": {"e33_C_per_m2": 0.5, "C33_GPa": 412}, "ions'_part_of_e33_C_per_m2": {"linear": -1.51, "between strains of ±0.5%": -1.52}}}, "tetragonal (P4₂/nmc)": {"mean_static_permittivity": {"r²SCAN+rVV10": 37.7, "r²SCAN": 39.3, "PBEsol": 39.2, "LDA": 34.5, "HSE06": 37.4}, "static_permittivity's_principal_values": {"r²SCAN+rVV10": [24.3, 36.6, 52.2], "r²SCAN": [24.4, 44.9, 48.6], "PBEsol": [26.1, 37.7, 53.7], "LDA": [25.1, 32.7, 45.6], "HSE06": [23.8, 41.7, 46.8]}, "mean_optical_permittivity": {"r²SCAN+rVV10": 4.84, "r²SCAN": 4.8, "PBEsol": 5.27, "LDA": 5.28, "HSE06": 4.49}, "Hill_bulk_and_shear_moduli_GPa": {"r²SCAN+rVV10": [195, 51]}, "gap_eV": {"r²SCAN+rVV10": 4.45, "r²SCAN": 4.44, "PBEsol": 3.95, "LDA": 3.96, "HSE06": 5.62}, "lattice_constants_A": {"r²SCAN+rVV10": [5.18, 5.131, 5.132], "r²SCAN": [5.219, 5.141, 5.145], "PBEsol": [5.165, 5.122, 5.123], "LDA": [5.114, 5.081, 5.082], "HSE06": [5.206, 5.133, 5.136]}, "share_of_Hf_and_Zr_with_eight_bonds_of_those_that_vacancies_allow": {"r²SCAN+rVV10": 0.76, "r²SCAN": 0.43, "PBEsol": 0.76, "LDA": 0.76, "HSE06": 0.43}, "what_explains_them_in_r²SCAN+rVV10": {"volume_per_cation_site_A3": 34.1, "density_g_per_cm3": 8.156, "by_element": {"La": {"coordination": 7.8, "bond_A": 2.438, "bader_charge_e": 2.15, "mean_born_charge_e": 4.23, "shift_against_O_pm_per_MV_per_cm": 0.87}, "Hf": {"coordination": 6.6, "bond_A": 2.137, "bader_charge_e": 2.73, "mean_born_charge_e": 5.23, "shift_against_O_pm_per_MV_per_cm": 1.6}, "Zr": {"coordination": 6.9, "bond_A": 2.161, "bader_charge_e": 2.69, "mean_born_charge_e": 5.38, "shift_against_O_pm_per_MV_per_cm": 1.14}, "Gd": {"coordination": 7.4, "bond_A": 2.354, "bader_charge_e": 2.22, "mean_born_charge_e": 4.07, "shift_against_O_pm_per_MV_per_cm": 0.94}, "O": {"coordination": 3.4, "bond_A": 2.166, "bader_charge_e": -1.36, "mean_born_charge_e": -2.66}}, "largest_shear_stress_that_the_held_shape_leaves_GPa": 0.2, "anions'_mean_tetragonal_shift_along_a_b_c_A": [0.15, 0.05, 0.07], "vacancies'_and_guest_anions'_sites": [{"what": "anion vacancy", "bonded_sites": ["Hf", "Hf", "Zr", "Zr"], "nearest_dopant_A": 4.0, "nearest_vacancy_A": 5.8}, {"what": "anion vacancy", "bonded_sites": ["Hf", "La", "Zr", "Zr"], "nearest_dopant_A": 2.1, "nearest_vacancy_A": 5.8}], "effective_polar_frequency_per_cm": 222, "ions'_part_of_the_permittivity_33": {"linear": 32.6, "between fields of ±1 MV/cm": 32.9}}}, "monoclinic (P2₁/c)": {"mean_static_permittivity": {"r²SCAN+rVV10": 19.6, "r²SCAN": 20.2, "PBEsol": 20.6, "LDA": 19.4, "HSE06": 19.5}, "static_permittivity's_principal_values": {"r²SCAN+rVV10": [16.6, 20.6, 21.5], "r²SCAN": [17.2, 21.1, 22.2], "PBEsol": [17.6, 21.6, 22.7], "LDA": [16.5, 20.3, 21.2], "HSE06": [16.9, 20.2, 21.3]}, "mean_optical_permittivity": {"r²SCAN+rVV10": 4.67, "r²SCAN": 4.63, "PBEsol": 5.05, "LDA": 5.07, "HSE06": 4.32}, "Hill_bulk_and_shear_moduli_GPa": {"r²SCAN+rVV10": [165, 86]}, "gap_eV": {"r²SCAN+rVV10": 3.9, "r²SCAN": 3.97, "PBEsol": 3.45, "LDA": 3.4, "HSE06": 5.09}, "lattice_constants_A": {"r²SCAN+rVV10": [5.307, 5.153, 5.251], "r²SCAN": [5.341, 5.178, 5.252], "PBEsol": [5.313, 5.159, 5.236], "LDA": [5.255, 5.112, 5.202], "HSE06": [5.344, 5.186, 5.237]}, "what_explains_them_in_r²SCAN+rVV10": {"angles_deg": [90.0, 90.0, 98.1], "volume_per_cation_site_A3": 35.54, "density_g_per_cm3": 7.826, "by_element": {"La": {"coordination": 6.4, "bond_A": 2.402, "bader_charge_e": 2.14, "mean_born_charge_e": 4.26, "shift_against_O_pm_per_MV_per_cm": 0.77}, "Hf": {"coordination": 6.5, "bond_A": 2.124, "bader_charge_e": 2.71, "mean_born_charge_e": 5.15, "shift_against_O_pm_per_MV_per_cm": 0.59}, "Zr": {"coordination": 6.4, "bond_A": 2.136, "bader_charge_e": 2.67, "mean_born_charge_e": 5.19, "shift_against_O_pm_per_MV_per_cm": 0.61}, "Gd": {"coordination": 6.4, "bond_A": 2.3, "bader_charge_e": 2.2, "mean_born_charge_e": 4.05, "shift_against_O_pm_per_MV_per_cm": 0.68}, "O": {"coordination": 3.3, "bond_A": 2.143, "bader_charge_e": -1.36, "mean_born_charge_e": -2.6}}, "largest_shear_stress_that_the_held_shape_leaves_GPa": 0.2, "vacancies'_and_guest_anions'_sites": [{"what": "anion vacancy", "bonded_sites": ["Gd", "Hf", "Zr"], "nearest_dopant_A": 2.1, "nearest_vacancy_A": 7.5}, {"what": "anion vacancy", "bonded_sites": ["Hf", "La", "Zr"], "nearest_dopant_A": 2.1, "nearest_vacancy_A": 7.5}], "effective_polar_frequency_per_cm": 323, "ions'_part_of_the_permittivity_33": {"linear": 16.0, "between fields of ±1 MV/cm": 16.0}}}}, "changes": {"from": "Hf0.5Zr0.5O2, stress-free", "the polar phase's mean static permittivity": {"r²SCAN+rVV10": 1.3, "r²SCAN": 1.5, "PBEsol": 1.6, "LDA": 1.9, "HSE06": 1.7, "methods_agree_on_the_sign": "yes"}, "the polar phase's e33, in C/m²": {"r²SCAN+rVV10": 0.5, "r²SCAN": 0.54, "PBEsol": 0.54, "LDA": 0.47, "HSE06": 0.6, "methods_agree_on_the_sign": "yes"}, "the polar phase's d33 with its plane clamped, in pm/V": {"r²SCAN+rVV10": 1.15, "r²SCAN": 1.3, "PBEsol": 1.33, "LDA": 1.1, "HSE06": 1.41, "methods_agree_on_the_sign": "yes"}, "the tetragonal phase's mean static permittivity": {"r²SCAN+rVV10": -22.5, "r²SCAN": -38.0, "PBEsol": -24.2, "LDA": -11.7, "HSE06": -25.5, "methods_agree_on_the_sign": "yes"}, "the monoclinic phase's mean static permittivity": {"r²SCAN+rVV10": 1.1, "r²SCAN": 1.4, "PBEsol": 1.2, "LDA": 0.9, "HSE06": 1.4, "methods_agree_on_the_sign": "yes"}}, "r²SCAN+rVV10_structure_of_the_polar_phase": {"cell_A": [[10.56, 0.0, 0.0], [0.0, 10.199, 0.0], [0.0, 0.0, 10.308]], "fractional_positions": {"La": "0.9883 0.0020 0.9987; 0.5074 0.4958 0.4968", "Hf": "0.9836 0.9896 0.5076; 0.0183 0.7572 0.2496; 0.9909 0.4938 0.4942; 0.0181 0.2589 0.7496; 0.7372 0.7569 0.5035; 0.7623 0.2481 0.4828; 0.4961 0.7682 0.7479; 0.5104 0.7549 0.2404; 0.4815 0.4943 0.0056; 0.5091 0.2606 0.7674; 0.2598 0.9897 0.2493; 0.2324 0.7551 0.9976; 0.2284 0.7560 0.5022; 0.2324 0.2669 0.0068", "Zr": "0.0146 0.7524 0.7518; 0.9824 0.4924 0.9990; 0.0203 0.2629 0.2553; 0.7620 0.9895 0.7484; 0.7605 0.9902 0.2651; 0.7390 0.7695 0.0183; 0.7682 0.4912 0.2488; 0.7327 0.2623 0.0002; 0.4786 0.9930 0.9986; 0.4790 0.9778 0.4817; 0.2592 0.9956 0.7480; 0.2687 0.4911 0.7510; 0.2645 0.4918 0.2514; 0.2399 0.2597 0.5040", "Gd": "0.7633 0.4815 0.7328; 0.5111 0.2511 0.2459", "O": "0.8526 0.8473 0.8733; 0.8812 0.8478 0.6266; 0.8653 0.8583 0.3836; 0.8720 0.8515 0.1417; 0.9250 0.5936 0.8232; 0.8242 0.5843 0.5441; 0.9356 0.5920 0.3125; 0.8131 0.5938 0.0643; 0.8723 0.3425 0.8754; 0.8977 0.3517 0.6149; 0.8794 0.3619 0.3709; 0.8851 0.3629 0.1247; 0.9257 0.0918 0.7997; 0.8168 0.0828 0.5765; 0.9172 0.1070 0.3457; 0.8027 0.1109 0.1078; 0.6099 0.8645 0.8759; 0.6225 0.9072 0.6197; 0.6116 0.8669 0.3752; 0.6292 0.9031 0.1297; 0.6174 0.6529 0.6429; 0.6720 0.6433 0.3390; 0.5723 0.6611 0.0710; 0.6090 0.3970 0.8728; 0.6364 0.3172 0.6187; 0.6469 0.3746 0.3657; 0.6343 0.4006 0.1163; 0.6749 0.1476 0.8255; 0.6531 0.1172 0.3790; 0.5615 0.1617 0.0494; 0.3567 0.8616 0.8727; 0.3780 0.8566 0.6197; 0.3614 0.8457 0.3745; 0.3833 0.8552 0.1218; 0.4397 0.5989 0.8319; 0.3235 0.6059 0.5873; 0.4288 0.5910 0.3012; 0.3168 0.5949 0.0686; 0.3666 0.3595 0.8798; 0.3842 0.3486 0.6370; 0.3608 0.3564 0.3768; 0.3737 0.3632 0.1210; 0.4291 0.0877 0.8186; 0.3420 0.0986 0.5719; 0.4242 0.0686 0.3162; 0.3149 0.0930 0.0744; 0.1199 0.8818 0.8641; 0.1329 0.8938 0.6203; 0.1100 0.8957 0.3745; 0.1418 0.8804 0.1302; 0.1797 0.6495 0.8264; 0.0688 0.6568 0.5751; 0.1785 0.6566 0.3303; 0.0628 0.6627 0.0700; 0.1172 0.3906 0.8766; 0.1389 0.3948 0.6260; 0.1207 0.3930 0.3770; 0.1312 0.4062 0.1264; 0.1761 0.1528 0.8359; 0.0794 0.1510 0.5806; 0.1800 0.1537 0.3297; 0.0783 0.1761 0.0903"}}, "notes_on_the_results": {"doubts": ["In every method the tetragonal cell has distorted with the cell's own period, and only 43 to 76% of the Hf and Zr that could have eight bonds keep them. That can halve its permittivity."]}, "run_times": ["one phase's search with PET-MAD, and its r²SCAN+rVV10 relaxations in our DFT code, 6 runs (94 atoms): 1,260 to 7,425 s each on 8 vCPUs (AMD EPYC 9755, Intel Xeon).", "r²SCAN+rVV10 relaxations and responses to fields and strains, for 3 phases, in our DFT code (94 atoms): 4,453 s on 16 vCPUs (Intel Xeon).", "the phases relaxed again in r²SCAN, in our DFT code, with steps from PET-MAD (94 atoms): 625 s on 8 vCPUs (Intel Xeon).", "r²SCAN relaxations and responses to fields and strains, for 3 phases, in our DFT code (94 atoms): 2,220 s on 16 vCPUs (AMD EPYC).", "the phases relaxed again in PBEsol, in our DFT code, with steps from PET-MAD (94 atoms): 156 s on 8 vCPUs (AMD EPYC).", "PBEsol relaxations and responses to fields and strains, for 3 phases, in our DFT code (94 atoms): 3,264 s on 16 vCPUs (Intel Xeon).", "the phases relaxed again in LDA, in our DFT code, with steps from PET-MAD (94 atoms): 140 s on 8 vCPUs (AMD EPYC).", "LDA relaxations and responses to fields and strains, for 3 phases, in our DFT code (94 atoms): 4,304 s on 16 vCPUs (Intel Xeon).", "HSE06 relaxations and responses to fields and strains, for 3 phases, in our DFT code (94 atoms): 536 s on one H100."]}